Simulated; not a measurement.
{"formula": "Ni2SnP", "space_group": "Pnma", "property": "surface energy and work function", "of": {"face": "(0 0 1)", "termination": "Ni (out of 4 Ni), with SnP at 1.07 Å, 3 Ni (out of 4 Ni) at 2.52 Å and SnP at 3.60 Å beneath it as cut"}, "method": {"name": "r²SCAN on a slab", "program": "dft", "known_error": "In our r²SCAN tests, work functions were 0.2 eV too low on average and up to 0.7 (37 faces of 16 crystals), and five elements' mean surface energies within 21% of measurement; compounds' are untested."}, "notes": ["The slab has no spin, so any moment that Ni would take up at the face is left out.", "The surface stress is rough: in our test on one face of a metal, it went from 0.8 to 1.9 N/m with the mesh and the thickness.", "The cut isn't flat, but goes round some atoms.", "The cut breaks 17.4 Ni–Sn (2.59 to 2.67 Å), 8.7 Ni–Ni (2.63 Å), 8.7 Ni–P (2.28 Å) and 8.7 Sn–Sn (3.29 Å) bonds per nm², for the two new faces together.", "The slab is bare and stoichiometric. A learned potential (PET-OMat) chose its cut and starting positions, from which r²SCAN relaxed it. A reconstruction may have been missed, and no other thickness was tried.", "The values leave out spin–orbit coupling."], "structure": {"cell": {"a": 12.931, "b": 3.555, "c": 5.046}, "sites": [["Ni", "4c", 0.0795, 0.25, 0.014], ["Ni", "4c", 0.1133, 0.25, 0.5004], ["Sn", "4c", 0.2941, 0.25, 0.2892], ["P", "4c", 0.4577, 0.25, 0.7862]], "relaxed_in": "r²SCAN", "starting_structure": "a calculated one from the Materials Project", "slab": {"atoms": 48, "thickness_A": 15.1, "surface_cell": {"a": 3.56, "b": 12.93, "gamma": 90.0}}}, "values": {"surface_energy_J_per_m2": 1.52, "work_function_eV": 4.48, "tensile_surface_stress_averaged_over_directions_N_per_m": 2.5, "outer_atoms_move_out_from_slab_middle_A": {"Ni": -0.2}}, "ground_state": {"method": "r²SCAN", "program": "dft", "energy_above_hull_meV_per_atom": 0, "magnetic_order": "none"}, "run_times": {"this_property": ["The learned potential PET-OMat, first guess at the structure, which DFT may not use (16 atoms): 8 s on 4 vCPUs (Intel Xeon).", "The learned potential PET-OMat, screening and relaxations of candidate slabs, 3 runs (at most 112 atoms): from 69 s (1 face) to 5.0 min (13 faces) on 16 vCPUs, summing to 7.6 min.", "r²SCAN relaxation in a fixed cell (16 atoms, 88 k-points, cell with vacuum, 6 steps): 2.2 min on 4 vCPUs (Intel Xeon Platinum 8488C).", "r²SCAN relaxation in a fixed cell, 2 runs (48 atoms, 33 k-points, cell with vacuum): 71 s (6 steps) and 84 s (5 steps) on 16 vCPUs.", "r²SCAN single point, 2 runs (16 atoms): 86 s (176 k-points, cell with vacuum) and 2.1 min (1,056 k-points) on 4 vCPUs (Intel Xeon 6975P-C).", "r²SCAN single point, 4 runs: from 26 s (16 atoms, 1,040 k-points) to 1.9 min (48 atoms, 80 k-points, cell with vacuum) on 16 vCPUs (AMD EPYC), summing to 4.4 min.", "Together these used 4.3 vCPU-hours.", "These runs were for 3 cuts of its faces together."]}}